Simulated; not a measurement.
{"formula": "YRh2Sn4", "space_group": "Pnma", "property": "electric field gradients and quadrupole couplings", "method": {"name": "r²SCAN", "program": "dft", "known_error": "In our tests on 74 crystals, 83 quadrupole couplings of various elements lay typically 10% from the measured ones, and within 25% four times in five, though small ones can be far off."}, "notes": ["The gradients are for atoms at rest. Vzz is the tensor's principal value of largest size. A site's number counts its element's sites in the structure's order.", "Spin–orbit coupling is left out, which can move the gradients at and beside Sn. In our tests it moved some heavy elements' by next to nothing, and Bi's in Bi₂Se₃ by over half."], "caution": "Some of these results are doubtful; see the notes after them.", "structure": {"cell": {"a": 18.306, "b": 4.405, "c": 7.274}, "sites": [["Y", "4c", 0.143, 0.25, 0.009], ["Rh", "4c", 0.2139, 0.25, 0.5234], ["Rh", "4c", 0.4654, 0.25, 0.7506], ["Sn", "4c", 0.0664, 0.25, 0.4767], ["Sn", "4c", 0.305, 0.25, 0.2306], ["Sn", "4c", 0.3184, 0.25, 0.8076], ["Sn", "4c", 0.4668, 0.25, 0.3723]], "relaxed_in": "r²SCAN", "starting_structure": "a calculated one from the Alexandria database"}, "values": {"sites": {"Y": {"Vzz_1e21_V_per_m2": 4.1, "asymmetry": 0.32}, "Rh1": {"Vzz_1e21_V_per_m2": -2.35, "asymmetry": 0.54, "Vzz_axis": "along b"}, "Rh2": {"Vzz_1e21_V_per_m2": -2.5, "asymmetry": 0.9, "Vzz_axis": "along b"}, "Sn1": {"Vzz_1e21_V_per_m2": -6.93, "asymmetry": 0.18}, "Sn2": {"Vzz_1e21_V_per_m2": 15.5, "asymmetry": 0.28}, "Sn3": {"Vzz_1e21_V_per_m2": 6.89, "asymmetry": 0.32}, "Sn4": {"Vzz_1e21_V_per_m2": 16.0, "asymmetry": 0.26}}}, "ground_state": {"method": "r²SCAN", "program": "dft", "energy_above_hull_meV_per_atom": 11, "magnetic_order": "none"}, "notes_on_the_results": {"notes": ["At Rh1, a coarser mesh of k-points changes the gradient by 5%.", "At Rh2, a coarser mesh of k-points changes the gradient by 11%.", "By Löwdin's projections, Rh1's d orbitals hold 8.50 electrons, and dxy + dx²−y² − (dxz + dyz)/2 − dz² is −0.02, with z along the axis of Vzz; Rh2's d orbitals hold 8.50 electrons, and dxy + dx²−y² − (dxz + dyz)/2 − dz² is −0.03, with z along the axis of Vzz. These counts move charge from anions to cations, so they compare only between sites with like neighbours, and to about 0.03 electron. A positive imbalance makes Vzz more positive, but uneven p orbitals, which aren't counted, often outweigh it.", "At Y, Sn1, Sn2, Sn3 and Sn4, a coarser mesh of k-points may change the gradient by up to a quarter, or by 0.04 × 10²¹ V/m² where it is small.", "Where the asymmetry is near 1, Vzz's sign and axis say little."]}, "run_times": {"this_property": ["r²SCAN single point with electric field gradients, 2 runs (28 atoms): 37 s (100 k-points) and 58 s (160 k-points) on 16 vCPUs (Intel Xeon).", "r²SCAN single point (28 atoms, 160 k-points): 78 s on 16 vCPUs (Intel Xeon).", "Together these used 46 vCPU-minutes."]}}